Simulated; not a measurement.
{"formula": "GeS2", "space_group": "I4_1/acd", "property": "point defect", "of": {"defect": "As on Ge's site"}, "method": {"name": "HSE06 supercell at one k-point, with the atoms held where r²SCAN+rVV10 left them after a search in PBEsol, and corrected for its size", "program": "VASP 6.6.1, with our DFT code for the band gap and the permittivities, and pydefect 0.10.1 for the correction", "known_error": "Twenty donors' levels were 0.13 eV from measured ones on average, but the eight deeper than 0.1 eV were 0.3 off and the worst 1.2."}, "notes": ["Charges from +1 to −1 were calculated, in a supercell of 48 atoms whose images lie 11.0 Å apart. There, at one mean-value k-point, away from Γ, VASP relaxed eleven defect structures with PBEsol, and then, with r²SCAN+rVV10, the best at each charge that the defect held. A relaxation stops, often at its first step in the second functional, once it is predicted to gain under 4 meV more in the first or 8 meV in the second, and that gain is counted. One that runs out of steps may have up to 50 meV left. The size correction (after Kumagai and Oba) uses a static permittivity of 6.4 to 6.8 by axis.", "Only the nearest neighbours are listed, so longer bonds may be left out.", "The remaining notes are on the crystal's structure and ground state.", "The gap in r²SCAN+rVV10 is typically 20 to 30% too narrow, by our tests."], "caution": "Some of these results are doubtful; see the notes after them.", "values": {"host_band_gap_eV": 3.36, "stable_charges": [1, 0, -1], "transition_levels": [{"charges": "+1/0", "above_valence_band_eV": 1.89, "below_conduction_band_eV": 1.47}, {"charges": "0/-1", "above_valence_band_eV": 2.15, "below_conduction_band_eV": 1.21}]}, "structure": {"origin_choice": 2, "cell": {"a": 11.046, "c": 18.837}, "sites": [["Ge", "32g", 0.0943, 0.1247, 0.3109], ["S", "16d", 0, 0.25, 0.0137], ["S", "16e", 0.2125, 0, 0.25], ["S", "32g", 0.0307, 0.0136, 0.8759]], "relaxed_in": "r²SCAN+rVV10", "starting_structure": "a calculated one from the Materials Project"}, "ground_state": {"method": "r²SCAN+rVV10", "program": "our DFT code", "energy_above_hull_meV_per_atom": 0, "magnetic_order": "none"}, "notes_on_the_results": {"notes": ["VASP then ran HSE06 on three of the defect's structures and on the perfect cell, with the atoms held. Those are the states that were stable in r²SCAN or might become so, and the hybrid hasn't tested any other charge. The valence-band top is the perfect cell's highest level, moved by r²SCAN's step from its k-point to the true top, and the gap of 3.4 eV is HSE06's by our DFT code.", "As the Fermi level rises through the gap, the defect's charge goes from +1 to 0, then −1. (+1/0) lies 1.89 eV above the valence-band top and 1.47 eV below the conduction-band bottom. (0/−1) lies 2.15 eV above the valence-band top and 1.21 eV below the conduction-band bottom.", "Counting from the valence-band top, the study from r²SCAN+rVV10's energies, in the same gap, has (+1/0) at 1.71 eV; (0/−1) at 2.07 eV.", "At a charge of +1, it has 4 S at 2.20 Å, where Ge had 4 S at 2.22 Å. At a charge of 0, with one unpaired electron and 90% of the atoms' spin on three S and one As, it has 4 S at 2.23 to 2.36 Å, where Ge had 4 S at 2.22 Å. At a charge of −1, it has 4 S at 2.27 to 2.61 Å, where Ge had 4 S at 2.22 Å, and lies 0.4 Å off the site.", "HSE06 often makes so wide a gap too narrow, by a few tenths of an eV or, in the widest, by over 2 eV, so levels may lie further from one edge or both than is given, and one just inside the true gap may be missed.", "Another form of this crystal is 2 meV per atom lower, so this one may be unstable to a distortion that this supercell can't hold."]}, "run_times": {"this_property": ["Our DFT code, r²SCAN single point (48 atoms, 2×2×2 k-mesh): 22 s on 4 vCPUs (AMD EPYC).", "Our DFT code, r²SCAN single point (48 atoms, 32 k-points): 20 s on 16 vCPUs (AMD EPYC).", "Our DFT code, r²SCAN single point with band energies, 4 runs (48 atoms): from 15 s (16 k-points, bands at 4 k-points) to 40 s (2×2×2 k-mesh, bands at 31 k-points) on 16 vCPUs (AMD EPYC), summing to 99 s.", "Our DFT code, HSE06 single point with band energies (48 atoms, 9 k-points, bands at 2 k-points): 3.8 min on 32 vCPUs (AMD EPYC).", "Our DFT code, r²SCAN DFPT Γ-point phonons, permittivity and Born charges with their ground state (48 atoms, 16 k-points, further k-points of its own for the field's response): 4.5 min on 16 vCPUs (AMD EPYC).", "pydefect, finite-size charge corrections, 12 runs: 2 to 3 s each on 4 vCPUs, summing to 28 s.", "Its runs, timed or not, include those on the perfect crystal, and the semilocal search for the defect's structures."]}}